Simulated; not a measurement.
{"material": "amorphous Si₆₅H₁₉N₁₆ at 2.004 g/cm³", "nominal_atomic_percent": {"H": 19.0, "N": 16.0, "Si": 65.0}, "how_its_cells_were_made": "Learned potentials (NEPs) cooled 6 melts of about 114 atoms (starting temperature 3000 to 3400 K) at 6.5 to 28 K/ps, at the stated density. Of several coolings of each, the amorphous one of lowest energy was annealed by the learned potential PET-MAD. The amorphous ones were 6 from NEP89. VASP, in r²SCAN+rVV10 without spin, then relaxed each glass's atoms at 0 K. Springs hindered gas molecules from forming while it was hot. The density is an input. So fast a quench leaves far more dangling bonds than a real film has, and the composition may really crystallise or unmix.", "cell": "Number 1 of 6. One cell's values scatter about the glass's.", "atoms_in_the_cell": {"H": 22, "N": 18, "Si": 74}, "structure": {"method": "A learned potential's quench, last relaxed in r²SCAN+rVV10 by our DFT code.", "cubic_cell_side_angstrom": 12.492, "positions_angstrom": {"H": [[11.94, 9.11, 1.37], [11.44, 5.81, 12.38], [2.63, 7.2, 0.77], [11.57, 4.48, 7.27], [9.96, 6.91, 8.07], [0.4, 5.68, 9.53], [9.82, 6.13, 1.86], [11.61, 7.7, 3.31], [6.03, 10.93, 7.85], [0.7, 9.22, 8.47], [11.12, 9.85, 10.84], [4.79, 5.18, 1.14], [11.03, 4.08, 9.97], [3.8, 7.49, 10.86], [1.69, 7.17, 5.73], [7.39, 11.48, 9.93], [10.47, 6.42, 9.85], [4.05, 7.82, 2.5], [0.97, 10.33, 12.35], [11.35, 5.11, 3.63], [3.53, 6.58, 9.18], [4.5, 12.35, 10.48]], "N": [[5.61, 8.95, 9.49], [3.69, 10.07, 11.41], [7.57, 9.81, 1.41], [7.09, 12.16, 5.37], [7.89, 9.22, 11.18], [1.89, 12.14, 10.68], [9.12, 4.97, 11.56], [3.52, 10.79, 8.66], [5.49, 11.51, 0.67], [7.56, 6.79, 9.95], [6.0, 4.8, 8.6], [8.3, 9.0, 8.39], [5.52, 8.72, 12.41], [6.29, 4.99, 11.52], [9.43, 0.76, 6.4], [7.76, 7.03, 0.44], [7.55, 6.61, 7.13], [8.75, 4.56, 8.81]], "Si": [[9.93, 5.06, 10.01], [1.14, 4.71, 10.4], [10.28, 12.18, 5.26], [8.91, 7.67, 7.37], [6.47, 6.87, 5.76], [1.14, 11.8, 12.25], [9.1, 2.5, 1.8], [5.66, 3.47, 3.51], [3.04, 3.91, 7.85], [7.87, 0.01, 6.87], [2.12, 5.31, 3.48], [5.39, 3.64, 7.41], [4.43, 2.27, 12.31], [8.27, 11.71, 4.09], [0.2, 3.22, 1.41], [7.44, 5.68, 8.57], [12.08, 0.63, 4.08], [4.7, 8.67, 6.06], [0.84, 9.86, 7.12], [1.23, 2.8, 8.89], [4.55, 10.07, 0.45], [3.31, 5.22, 9.73], [8.05, 1.8, 10.86], [11.03, 10.25, 6.39], [0.35, 2.58, 5.12], [2.69, 2.48, 5.0], [2.36, 0.1, 1.62], [3.36, 3.4, 2.92], [0.26, 5.12, 0.08], [12.02, 3.05, 7.26], [5.75, 1.18, 3.1], [8.0, 7.64, 3.99], [11.26, 1.47, 2.03], [3.1, 4.74, 5.64], [0.15, 8.3, 2.41], [2.24, 8.56, 5.71], [7.84, 0.59, 2.23], [10.5, 1.61, 11.15], [7.39, 9.71, 3.16], [3.2, 0.23, 5.6], [5.41, 4.77, 5.41], [5.73, 1.96, 10.33], [4.62, 0.42, 1.23], [7.24, 11.42, 0.71], [7.21, 8.64, 0.18], [8.78, 10.27, 7.31], [6.53, 1.69, 8.06], [3.41, 11.35, 10.33], [5.41, 12.17, 4.8], [10.46, 11.19, 10.93], [1.72, 9.56, 3.63], [7.33, 8.51, 9.72], [7.43, 4.17, 2.17], [1.51, 6.59, 1.54], [5.24, 9.98, 4.12], [7.69, 5.98, 11.53], [10.21, 1.62, 7.7], [5.42, 4.31, 10.18], [3.73, 9.29, 2.51], [5.74, 4.21, 0.49], [1.15, 0.45, 9.3], [8.5, 2.8, 8.78], [4.97, 9.91, 8.14], [11.25, 0.29, 9.35], [2.32, 11.64, 7.62], [11.42, 0.09, 0.11], [8.16, 10.95, 11.1], [4.64, 8.68, 10.92], [2.38, 2.37, 1.08], [8.35, 6.34, 1.97], [9.47, 8.78, 5.49], [1.65, 11.93, 3.8], [9.16, 3.3, 12.1], [0.07, 4.23, 3.53]]}}, "density": {"method": "It's an input.", "g_per_cm3": 2.0}, "pressure": {"method": "The static pressure at that density, in r²SCAN+rVV10 by our DFT code.", "known_error": "It was within 1.5 GPa of VASP's in 19 films. It depends on the quench, and isn't a prediction of a deposited film's stress.", "gpa": -0.4}, "thermal_conductivity": {"method": "Calculated by the harmonic theory of Allen and Feldman, in r²SCAN+rVV10 without spin, by our plane-wave PAW DFT code. That relaxed the cell's atoms again at its volume, to 0.003 eV/Å, and found its force constants by perturbation theory, at 500 eV and the k-point (¼, ¼, ¼). They were interpolated to 4×4×4 wavevectors, with the long-ranged forces of the Born charges. A mode's diffusivity sums its couplings to the others by the heat flux, and we gave that sum's delta function a Gaussian's standard deviation of 1.3 meV, which is four spacings of the lower half of the modes. The modes have Bose–Einstein statistics, and the structure is frozen at every temperature. Anharmonicity, the long free paths of sound waves, any electrons' heat and a film's interfaces are left out.", "known_error": "It failed its check, and can read far too low. For 17 films of silicon nitride, silicon and carbon at room temperature, it gave a median 0.7 of the measured value, and 0.4 to 1.0 for eight in ten. It told them apart no better than one constant does. Hydrogenated silicon came out at a third of the measured value, and a bulk diamond-like carbon at under a tenth. Three carbon films read 0.8 to 1.5 at room temperature, and 0.4 to 0.9 at 100 K.", "cautions": ["Some of these results are doubtful; see the notes after them."], "at_300_k_w_per_m_k": 0.535, "along_x_y_and_z_at_300_k_w_per_m_k": [0.478, 0.493, 0.633], "by_temperature_w_per_m_k": {"100 K": 0.304, "150 K": 0.406, "200 K": 0.469, "250 K": 0.508, "300 K": 0.535, "400 K": 0.566, "500 K": 0.583, "600 K": 0.592}, "notes_on_the_results": {"cautions": ["In this cell, halving or doubling the Gaussian changes the value at 100 K by 11%."]}}, "dielectric_response": {"method": "Perturbation theory in r²SCAN+rVV10 by our DFT code, on a shifted 2×2×2 mesh, with the ions' part from the harmonic modes at Γ. One soft mode can dominate that part in a cell.", "known_error": "These weren't checked against measurements, and defect levels in a quenched cell's gap can inflate them. In 16 cells the electronic constant was a median 7% above that of a method in VASP, and the static one 11%.", "electronic_dielectric_constant": 8.32, "static_dielectric_constant": 9.96, "mean_born_charges_e": {"H": -0.56, "N": -2.98, "Si": 0.89}}, "run_times": ["r²SCAN+rVV10 relaxation, perturbation theory with a field and Allen–Feldman sums in our DFT code (114 atoms): 1,882 s on 16 vCPUs (AMD EPYC)."]}